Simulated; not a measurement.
{"formula": "SrHfS3", "space_group": "Pnma", "property": "point defect", "of": {"defect": "Sr vacancy"}, "method": {"name": "r²SCAN supercell at one k-point, searched from several starting structures in PBEsol, corrected for its size, and set against HSE06's band edges", "program": "VASP 6.6.1, with our DFT code for the band edges and the permittivity, and pydefect 0.10.1 for the correction", "known_error": "This sort of defect wasn't checked systematically, but donors' levels deeper than 0.1 eV were 0.4 eV from measured ones on average, and anion vacancies' 0.6 eV; formation energies were 0.5 eV off for Schottky and Frenkel pairs, nearly all in halides, and a like calculation of neutral oxygen vacancies was 0.8 eV off."}, "notes": ["Charges from +4 to −2 were calculated, in a supercell of 60 atoms whose images lie 9.8 Å apart. There, at one mean-value k-point, away from Γ, VASP relaxed 52 defect structures with PBEsol, and then, with r²SCAN, the best at each charge that the defect held. A relaxation stops, often at its first step in the second functional, once it is predicted to gain under 4 meV more in the first or 8 meV in the second, and that gain is counted. One that runs out of steps may have up to 50 meV left. The size correction (after Kumagai and Oba) uses a static permittivity of 36 to 40 by axis.", "At a charge of 0 or above, the vacancy's holes can bond the anions around it in many ways. So further starting structures brought those anions together, or moved one towards the empty site. The most promising new structures, if any, were also relaxed in r²SCAN, and count where it finds them clearly lower. A still lower one isn't ruled out.", "The remaining notes are on the crystal's structure and ground state.", "The gap in r²SCAN is typically 20 to 30% too narrow, by our tests.", "With spin–orbit coupling a gap in r²SCAN is usually too narrow, so it needn't be nearer the real one than the gap without."], "caution": "Some of these results are doubtful; see the notes after them.", "values": {"host_band_gap_eV": 2.32, "stable_charges": [4, 2, -2], "further_charges_may_be_stable": true, "transition_levels": [{"charges": "+4/+2", "above_valence_band_eV": 0.28, "below_conduction_band_eV": 2.04}, {"charges": "+2/-2", "above_valence_band_eV": 0.83, "below_conduction_band_eV": 1.49}], "formation_energy_with_fermi_level_at_valence_band_top_eV": {"+4": 0.03, "+2": 0.6, "+1": 2.25, "0": 2.83, "-2": 3.93}, "formation_energy_with_fermi_level_in_mid_gap_eV": 1.6, "growth_for_these_energies": {"favours_the_defect": "most", "chemical_potentials_from_elements_at_0_K_eV": {"Sr": -4.97}, "in_equilibrium_with": ["solid HfS₃ from the Materials Project"]}, "opposite_growth": {"chemical_potentials_from_elements_at_0_K_eV": {"Sr": -2.89}, "in_equilibrium_with": ["solid SrS from the Materials Project", "solid SrHf₃S₆ from our own calculations"], "adds_to_formation_energy_eV": 2.08}}, "structure": {"cell": {"a": 7.088, "b": 9.746, "c": 6.741}, "sites": [["Sr", "4c", 0.0768, 0.25, 0.4768], ["Hf", "4a", 0, 0, 0], ["S", "4c", 0.4823, 0.25, 0.5941], ["S", "8d", 0.1981, 0.548, 0.694]], "relaxed_in": "r²SCAN", "starting_structure": "a calculated one from the Materials Project"}, "ground_state": {"method": "r²SCAN", "program": "our DFT code", "energy_above_hull_meV_per_atom": 7, "magnetic_order": "none"}, "notes_on_the_results": {"notes": ["Aligned by the mean electrostatic potential, HSE06's valence-band top lies 0.35 eV below r²SCAN's, and its conduction-band bottom 0.14 eV above r²SCAN's, whose gap is 1.83 eV with the supercell's settings. These values leave out spin–orbit coupling, which narrows the ground state's gap by 0.11 eV. Unless it is said below, a deep level stays put while those edges move, so its depth changes by that edge's shift.", "The level (+4/+2) is where those two charges cross, but the charge +3 may be stable between them, since its electron might trap itself in so polar a crystal, and no distortion that would trap it was calculated. The charge of +2 may not be stable at all, since the state at a charge of +3 may lie lower. The level (+2/−2) takes more than one electron at once (negative U), and there the charge +1 lies 0.82 eV higher, 0 lies 0.57 eV higher and −1 lies 0.42 eV higher with its hole self-trapped (and its self-interaction taken out).", "At a charge of −2, its 8 nearest S (at first 2.97 to 3.36 Å away) move by up to 0.1 Å outwards and 0.1 Å inwards. At a charge of +2, one S atom nearby moves 3.2 Å, into the empty site, and then has 2 S at 2.08 Å. At a charge of +4, one S atom nearby moves 3.2 Å, into the empty site, and then has 2 S at 2.07 Å, and 5 atoms have between them formed 3 S–S bonds of 2.07 to 2.11 Å.", "At a charge of 0 it or the atoms near it can rearrange, but the best such structure that was found misses being stable by 0.57 eV where it comes nearest: its 8 nearest S (at first 2.97 to 3.36 Å away) move by up to 0.2 Å outwards and 0.5 Å inwards, and two S have formed a bond of 2.14 Å.", "The following capture's numbers are only for information, and aren't settled, since one of its two states is never stable. At a charge of −1 the defect can capture an electron from the conduction-band bottom, which frees 1.91 eV. The atoms then move, by 3.3 amu^½ Å in mass-weighted distance, and give 0.49 eV to phonons, so the emission peaks at 1.42 eV. Of that relaxation, 0.16 eV is the correction for the cell's size, mostly for the ions' polarisation beyond it. The motion and its forces are only those within the cell. By the forces that set off that motion, the phonons' mean energy is 25 meV, and so the Huang–Rhys factor is 20. That makes the band 0.26 eV wide at half its height in the cold, and 0.39 eV at 300 K. The two states' parabolas cross 1.0 eV up, which is the classical barrier to capture without light. Any error in HSE06's gap passes into these energies. This capture is at the level (−1/−2), 0.42 eV above the valence-band top and 1.91 eV below the conduction-band bottom. That isn't among the levels above, since the state at a charge of −1 misses being stable by 0.42 eV where it comes nearest. In that state the hole traps itself. 54% of its orbital is on one S, with 20% in all on three more S nearby. The first S's 2 bonds to Hf, of 2.47 Å, lengthen by 0.12 Å, and its bond to Sr, of 2.97 Å, lengthens by 0.07 Å.", "These further numbers aren't settled. A state at a charge of +3 isn't counted, since this method can't put a further, loosely held hole on the same footing as the trapped first one. If it is counted, then by r²SCAN's own states, at +4, +3, +2, +1, 0, −1 and −2, without the trapped one, the metastable (+4/+3) lies 0.80 eV above the valence-band top. A carrier in a wide orbital is counted from its band edge there, and moves with it from r²SCAN to HSE06. The energy of so spread a hole depends on the cell. At its one k-point, the perfect crystal's highest filled level lies 0.22 eV below the valence-band top.", "With the Fermi level at the valence-band top, Hf on Sr's site and a distant vacancy of Hf together cost 1.0 eV less, so there this vacancy may turn into such a pair.", "With the Fermi level at the valence-band top, the formation energy is 3.51 eV at a charge of −1. By these runs that charge is never stable.", "With the Fermi level less than 0.36 eV below the conduction-band bottom its energy is below zero, so it would form until it had pushed the Fermi level back.", "The level (+4/+2) lies inside r²SCAN's own valence band, and would leave the gap if it moved with that edge to HSE06's. Only the nearest neighbours are listed, so longer bonds may be left out.", "The remaining notes are on the crystal's structure and ground state.", "The crystal lies 7 meV per atom above another structure of this formula, one from OQMD in space group Pnma too but with its atoms arranged differently."]}, "run_times": {"this_property": ["Our DFT code, r²SCAN single point (20 atoms, 24 k-points): 33 s on 4 vCPUs (AMD EPYC).", "Our DFT code, HSE06 single point with band energies (20 atoms, 24 k-points, bands at 5 k-points): 4.3 min on 16 vCPUs (AMD EPYC).", "Our DFT code, r²SCAN single point with band energies (20 atoms, 54 k-points, bands at 4 k-points): 37 s on 4 vCPUs (AMD EPYC).", "Our DFT code, r²SCAN DFPT Γ-point phonons, permittivity and Born charges with their ground state (20 atoms, 36 k-points, further k-points of its own for the field's response): 3.1 min on 16 vCPUs (AMD EPYC).", "pydefect, finite-size charge corrections, 50 runs: 2 to 4 s each on 4 vCPUs (AMD EPYC), summing to 1.8 min.", "Its runs, timed or not, include those on the perfect crystal, and any on an element, but not those behind its hull of competing phases."]}}